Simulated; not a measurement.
{"formula": "Ti4ZnC2Bi", "space_group": "P-6m2", "property": "plasma frequency and Fermi velocity", "method": {"name": "r²SCAN", "program": "The DFT code and BoltzTraP2 26.3.1", "known_error": "In our tests on 28 metals, its plasma frequencies missed the measured ones by 13% in the median and were mostly too high, most of all in the magnets Fe and FeSn, at 1.7 and 2.6 times the measured."}, "notes": ["BoltzTraP2 interpolated the bands from 144 irreducible k-points. The sums over the Fermi surface are at 300 K, without spin–orbit coupling. The plasma frequency is Drude's, unscreened. All electrons are taken to have one mean free path λ, which isn't calculated. Correlations that make electrons heavier are left out."], "values": {"plasma_frequency_eV": 3.8, "rms_fermi_velocity_1e5_m_per_s": 3.89, "resistivity_times_mean_free_path_1e-16_ohm_m2": 14.6, "lowest_plasma_frequency_eV": 1.91, "highest_plasma_frequency_eV": 4.45, "resistivity_times_mean_free_path_along_best_axis_1e-16_ohm_m2": 11.1, "resistivity_times_mean_free_path_along_worst_axis_1e-16_ohm_m2": 39.5}, "structure": {"cell": {"a": 3.172, "c": 13.596}, "sites": [["Ti", "2g", 0, 0, 0.3233], ["Ti", "2h", "1/3", "2/3", 0.1615], ["Zn", "1a", 0, 0, 0], ["C", "2i", "2/3", "1/3", 0.2435], ["Bi", "1d", "1/3", "2/3", 0.5]], "relaxed_in": "r²SCAN", "starting_structure": "a calculated one from the Open Quantum Materials Database"}, "ground_state": {"method": "r²SCAN", "program": "dft", "energy_above_hull_meV_per_atom": 94, "magnetic_order": "none"}, "notes_on_the_results": {"notes": ["The plasma frequency is 4.45 eV in the ab plane and 1.91 along c, with a root mean square of 3.80. On their own k-mesh, these sums have 0.54 states per eV and atom at the Fermi level.", "The resistivity times λ is 11.1 × 10⁻¹⁶ Ω m² in the ab plane and 39.5 along c, with a harmonic mean of 14.6."]}, "run_times": {"this_property": ["r²SCAN single point with band energies, 2 runs (8 atoms, 432 k-points): 10 s (bands at 81 k-points) and 14 s (bands at 144 k-points) on 4 vCPUs (AMD EPYC).", "r²SCAN single point with band energies (8 atoms, 432 k-points, bands at 320 k-points): 13 s on 16 vCPUs (AMD EPYC).", "BoltzTraP2, band interpolation and Boltzmann transport, 2 runs (8 atoms): 4 s (7 bands, 81 irreducible k-points) and 4 s (6 bands, 144 irreducible k-points) on 4 vCPUs (Intel Xeon).", "Together these used 5.6 vCPU-minutes."]}}